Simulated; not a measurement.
{"formula": "AgSbF6", "space_group": "Ia-3", "property": "orbital make-up of the electronic states", "method": {"name": "r²SCAN, with Löwdin's projections of the states", "program": "our DFT code", "known_error": "In our tests on 61 crystals, our DFT code and VASP agreed within 0.05 eV on a centre and 1 point on a share nine times in ten, but another choice of orbitals often changes a share by 10 to 60% of itself, and typically moves a centre by 0.1 eV, or by 0.3 for an early metal's d and 0.7 for a metal's p."}, "notes": ["Our DFT code projects the states on free atoms' orbitals, made orthogonal by Löwdin's method, and our own script averages over energy, so counts and shares are approximate.", "A shell's centre is the mean energy of the middle 80% of its filled states, over all its element's atoms, and its marks are the means around their 10% and 90% points. Its count includes its share of the bonds, so a formally empty shell has one too.", "What a shell has below the lowest energy that is counted, as in the 2s bands of N, O and F, is left out, so its count can be short.", "Energies are from the valence-band top, and states are counted down to −12 eV, or −17 for Sb 5s. A shell may have gaps between its marks, so its centre is a mean and needn't be a level. Weight in a distant band can pull a mark far out, and the centre too.", "The shares of the highest filled and the lowest empty state are means over any states that are degenerate with them. Those within 0.3 eV can differ, since a flatter band nearby can outweigh that state.", "These states are calculated without spin–orbit coupling, which would split Sb 5p.", "The remaining notes are on the crystal's structure and ground state.", "r²SCAN puts Cu's and Ag's filled d levels too high, so such a compound's gap is typically 1 to 2 eV too narrow, and can close.", "With spin–orbit coupling a gap in r²SCAN is usually too narrow, so it needn't be nearer the real one than the gap without."], "caution": "Some of these results are doubtful; see the notes after them.", "structure": {"cell": {"a": 9.72}, "sites": [["Ag", "8a", 0, 0, 0], ["Sb", "8b", 0.25, 0.25, 0.25], ["F", "48e", 0.1039, 0.1361, 0.3118]], "relaxed_in": "r²SCAN", "starting_structure": "a measured one from the Crystallography Open Database"}, "values": {"filled_shells": {"Ag 4d": {"electrons_per_atom": 9.9, "centre_eV": -0.45, "lower_mark_eV": -1.3, "upper_mark_eV": -0.1}, "Sb 5s": {"electrons_per_atom": 0.6, "centre_eV": -9.32, "lower_mark_eV": -9.4, "upper_mark_eV": -8.4}, "Sb 5p": {"electrons_per_atom": 0.8, "centre_eV": -6.16, "lower_mark_eV": -6.5, "upper_mark_eV": -4.4}, "F 2p": {"electrons_per_atom": 5.6, "centre_eV": -4.06, "lower_mark_eV": -6.5, "upper_mark_eV": -3.0}}, "shares_within_0.3_eV_of_the_valence_band_top_percent": {"Ag 4d": 90, "F 2p": 8, "the rest": 1}, "shares_within_0.3_eV_of_the_conduction_band_bottom_percent": {"Sb 5s": 28, "F 2p": 16, "the rest": 55}, "shares_of_the_highest_filled_state_percent": {"Ag 4d": 87, "F 2p": 12, "the rest": 1}, "shares_of_the_lowest_empty_state_percent": {"Sb 5s": 27, "F 2p": 14, "the rest": 59}}, "ground_state": {"method": "r²SCAN", "program": "our DFT code", "energy_above_hull_meV_per_atom": 0, "magnetic_order": "none"}, "notes_on_the_results": {"notes": ["The rest of the states lies in shells that aren't named, such as most elements' outer s, or in no orbital, as between the atoms. At the conduction-band bottom it is so large that the named shells are a poor description. Most metals' empty p shells aren't projected on, so their neighbours' counts and shares take in part of that weight.", "The remaining notes are on the crystal's structure and ground state.", "Learned potentials relaxed some other structures of this formula and put them higher, and DFT didn't calculate them, so one may still be lower.", "The ground state's band edges weren't searched for again with spin–orbit coupling, so its gap with that may be too wide."]}, "run_times": {"this_property": ["Our DFT code, r²SCAN single point with density of states (32 atoms, 4×4×4 k-mesh, 8×8×8 k-mesh for the density of states): 25 s on 16 vCPUs (AMD EPYC)."]}}